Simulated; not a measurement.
{"material": "amorphous SiO₂/largely crystalline HfO₂ with an oxide layer of 50% In and 50% U", "family": "dipole layers between amorphous silica and largely crystalline hafnia", "design": {"dopant": "U", "codopant": "In", "share": 50}, "added_cations_1e14_per_cm2": {"In": 3.63, "U": 3.63}, "method": "Learned potentials made this structure. NEP89 quenched the two films, and PET-MAD relaxed them, and then, with every mass set to 25 u, melted the middle of the stack at 5000 K, held it at 3200 K for 4.5 ps, cooled it to 1400 K in 9 ps and then to 100 K, and relaxed it. r²SCAN at 500 eV (PAW, Γ point, dipole correction) then relaxed it for up to 12 steps, towards 0.12 eV/Å. Atoms tagged 0 stayed where the potentials put them, and those tagged 2 moved as one body. The undoped stacks' and crystalline oxides' values were calculated beforehand in the DFT code, with the same PAW files. A threshold shift is the vacuum step of a blank, which is the same stack with a layer of HfO₂, less this stack's.", "check_against_measurements": "This method missed its check: for six elements, differences between mean shifts were 0.32 V off, where 0.25 was allowed and predicting no change gives 0.44. That supports a large change's direction, and not its size. The other quantities are unchecked. No measured shift was compared for In. No measured shift was compared for U.", "limits": "There is no silicon channel, gate metal or fixed charge, and the layer was put at the interface by hand. The potentials have no explicit long-range electrostatics. PET-MAD's energies favour large dipoles more than r²SCAN's do, so it probably exaggerates differences between layers. The slab's free faces can set its gap. The melt's height is fixed by an assumed volume for each oxide, which the added thickness mostly repeats.", "note": "This is one small glass. Its step scatters from glass to glass by 0.6 to 1.2 V, depending on the layer, so only the mean of many is a prediction. A state's shares are as the DFT code divides it among the atoms, and another division would give other shares.", "zero_of_the_shifts": "The blank only adds HfO₂ to HfO₂, which should shift nothing, yet its vacuum step lies 0.26 ± 0.05 V from that of the stack with no layer, for an unknown cause. So the zero of these shifts is unsure by about that much, and those from the blank were mostly more negative than the measured ones. This layer's mean shift is negative from the blank and positive from the stack with no layer, so the calculation doesn't show which way it moves a threshold.", "threshold_shift_of_all_cells_V": {"mean": -0.14, "standard_error": 0.062, "cells": 125, "mean_from_the_stack_with_no_layer": 0.115}, "r2SCAN": {"vacuum_step_hafnia_less_silica_eV": -0.965, "slab_gap_eV": 1.62, "highest_filled_state_shares": {"O": 0.96, "Si": 0.0, "Hf": 0.04, "In": 0.0, "U": 0.0}, "lowest_empty_state_shares": {"O": 0.11, "Si": 0.0, "Hf": 0.0, "In": 0.01, "U": 0.87}, "threshold_shift_V": -0.324, "largest_force_left_eV_per_angstrom": 0.071, "dopants": {"In": {"effective_coordination_number": 4.57, "oxygen_bond_angstrom": 2.1, "share_of_its_oxygens_on_Si": 0.0, "share_of_its_oxygens_on_Hf": 0.65}, "U": {"effective_coordination_number": 4.15, "oxygen_bond_angstrom": 1.984, "share_of_its_oxygens_on_Si": 0.0, "share_of_its_oxygens_on_Hf": 0.44}}, "Si_O_Si_bridges": 48, "oxygens_on_one_Si": 1, "O_O_bonds": 0}, "structure_from_the_learned_potentials": {"cell_angstrom": [10.5, 10.5, 30.0], "elements": "O O O Si O Si Si Si Si O O O Si O O Si O O Si O Si O O Si O Si O Si O Si O O O O O Si O O Si O Si O O O O O O Si O O O O O O O Si O Si Si Si Si O Si O O O O O Si O O O O Hf O Hf Hf O O O O O O O O O Hf Hf O O O Hf O Hf O O O O Hf O Hf O O O Hf O Hf Hf O O O O Hf Hf Hf O Hf Hf O Hf O O O Hf Hf Hf O O O Hf O Hf O O O O O O O O Hf O O O O In O O O In O O O O O In U In O O O O U O O U O U O O", "tags": "10100111100101111100001100001000111111010101001000010001111010110101010022122122122221112121112222212211211121221221111211112212122111212111122211111111111111111111111111", "positions_angstrom": [[2.924, 5.405, 10.222], [8.64, 5.703, 7.634], [2.18, 9.793, 9.228], [5.654, 4.928, 6.824], [6.681, 10.021, 8.933], [5.902, 0.933, 9.23], [0.706, 4.137, 11.92], [2.477, 6.415, 11.438], [1.665, 4.842, 9.308], [6.353, 4.644, 8.27], [8.553, 8.902, 7.515], [1.328, 2.712, 12.342], [1.719, 0.686, 8.615], [8.001, 1.174, 12.09], [8.364, 6.323, 11.984], [9.003, 10.476, 11.536], [4.647, 0.681, 10.22], [0.009, 0.429, 11.953], [2.967, 1.622, 6.045], [2.766, 3.223, 5.734], [8.082, 9.222, 9.013], [2.188, 3.916, 8.103], [7.93, 7.851, 9.865], [1.313, 1.302, 11.501], [8.873, 7.211, 5.486], [7.969, 4.474, 8.48], [9.904, 9.843, 5.474], [2.728, 4.519, 6.688], [9.672, 4.18, 12.404], [0.227, 0.651, 6.015], [0.451, 7.987, 6.856], [4.494, 1.259, 5.552], [7.166, 3.803, 11.965], [9.031, 10.217, 9.92], [8.491, 4.614, 9.974], [2.759, 8.343, 9.463], [1.295, 1.575, 9.896], [6.195, 7.588, 11.823], [8.563, 2.838, 6.092], [2.688, 0.582, 11.865], [8.208, 5.837, 6.063], [6.874, 2.021, 9.984], [2.876, 1.287, 7.64], [8.398, 3.74, 15.748], [8.455, 3.114, 7.706], [5.592, 3.574, 5.958], [1.523, 5.488, 12.368], [9.53, 8.482, 6.302], [0.432, 0.506, 7.631], [6.58, 5.996, 6.015], [1.726, 0.815, 5.353], [1.815, 7.674, 10.644], [4.114, 5.325, 6.949], [0.811, 6.047, 8.642], [7.326, 1.817, 5.677], [7.766, 7.732, 11.479], [10.177, 0.515, 19.55], [4.314, 0.708, 11.982], [4.754, 8.243, 11.624], [1.43, 6.865, 7.39], [6.86, 2.255, 11.58], [1.761, 5.754, 6.239], [8.399, 4.766, 11.576], [0.658, 4.119, 10.305], [8.563, 4.352, 5.407], [3.67, 7.145, 12.339], [5.712, 1.647, 7.791], [4.261, 8.278, 10.078], [5.797, 2.002, 6.22], [6.642, 2.668, 14.219], [2.737, 7.598, 8.02], [9.898, 2.016, 5.711], [8.256, 3.068, 22.833], [9.73, 10.066, 24.218], [4.609, 9.89, 17.172], [9.732, 3.067, 24.218], [1.893, 8.316, 23.115], [7.066, 4.848, 20.938], [0.526, 4.815, 24.586], [3.006, 6.566, 22.83], [1.723, 8.478, 17.204], [5.727, 6.568, 22.636], [8.585, 1.318, 24.646], [3.334, 4.817, 24.644], [8.254, 6.57, 22.834], [5.581, 4.124, 16.303], [5.919, 3.247, 20.462], [3.512, 0.066, 15.499], [0.525, 8.317, 24.589], [9.253, 7.573, 16.104], [5.726, 10.067, 22.637], [6.436, 9.691, 20.114], [1.541, 3.147, 18.498], [1.036, 6.681, 20.346], [0.479, 3.066, 22.63], [5.774, 1.316, 24.593], [3.008, 3.067, 22.83], [8.585, 8.319, 24.647], [4.48, 3.066, 24.22], [1.972, 8.406, 21.041], [7.143, 1.318, 23.122], [3.332, 1.318, 24.643], [0.556, 5.944, 18.366], [5.71, 6.146, 19.136], [7.145, 4.818, 23.12], [2.964, 3.705, 14.874], [4.557, 6.453, 20.631], [3.23, 10.11, 20.632], [0.477, 10.066, 22.631], [4.246, 4.502, 20.908], [0.477, 6.567, 22.631], [8.586, 4.819, 24.646], [3.69, 6.828, 14.739], [7.141, 8.318, 23.123], [1.895, 4.815, 23.115], [2.372, 1.418, 20.98], [3.54, 8.259, 18.004], [2.648, 3.244, 20.177], [7.215, 1.375, 20.965], [4.477, 10.066, 24.221], [2.982, 6.736, 19.378], [9.629, 7.054, 20.213], [1.639, 4.862, 20.952], [5.438, 1.388, 17.938], [1.894, 1.317, 23.114], [9.73, 6.567, 24.218], [8.613, 0.209, 14.833], [5.774, 4.816, 24.59], [4.855, 5.293, 14.008], [4.478, 6.565, 24.22], [5.729, 3.066, 22.636], [8.597, 1.579, 19.374], [6.818, 2.748, 18.735], [7.063, 8.072, 21.08], [3.332, 8.317, 24.642], [4.632, 8.588, 19.995], [0.525, 1.318, 24.586], [4.928, 0.562, 19.896], [4.308, 2.84, 19.104], [0.429, 4.263, 16.266], [7.809, 6.555, 19.817], [3.005, 10.067, 22.831], [8.254, 10.068, 22.834], [5.773, 8.317, 24.595], [7.284, 8.208, 18.607], [0.632, 6.892, 16.431], [6.742, 1.059, 16.351], [4.231, 6.856, 16.705], [1.685, 0.798, 16.193], [6.186, 5.871, 17.09], [4.13, 1.902, 16.454], [8.483, 9.039, 12.16], [8.127, 5.548, 18.026], [9.367, 3.553, 19.652], [9.38, 2.113, 17.463], [2.143, 2.837, 16.542], [7.893, 8.974, 16.643], [0.788, 10.418, 17.926], [9.396, 9.904, 17.219], [2.577, 10.049, 18.855], [5.331, 2.041, 12.125], [4.856, 9.69, 12.294], [9.948, 4.167, 17.926], [1.868, 6.406, 14.95], [7.227, 0.186, 18.588], [4.85, 3.296, 14.564], [3.588, 8.796, 14.696], [8.35, 1.953, 15.402], [4.081, 1.086, 13.886], [6.606, 7.746, 15.96]]}, "structure_after_r2SCAN": {"cell_angstrom": [10.5, 10.5, 30.0], "elements": "O O O Si O Si Si Si Si O O O Si O O Si O O Si O Si O O Si O Si O Si O Si O O O O O Si O O Si O Si O O O O O O Si O O O O O O O Si O Si Si Si Si O Si O O O O O Si O O O O Hf O Hf Hf O O O O O O O O O Hf Hf O O O Hf O Hf O O O O Hf O Hf O O O Hf O Hf Hf O O O O Hf Hf Hf O Hf Hf O Hf O O O Hf Hf Hf O O O Hf O Hf O O O O O O O O Hf O O O O In O O O In O O O O O In U In O O O O U O O U O U O O", "tags": "10100111100101111100001100001000111111010101001000010001111010110101010022122122122221112121112222212211211121221221111211112212122111212111122211111111111111111111111111", "positions_angstrom": [[2.933, 5.371, 10.193], [8.64, 5.703, 7.634], [2.211, 9.787, 9.233], [5.654, 4.928, 6.824], [6.681, 10.021, 8.933], [5.919, 0.938, 9.234], [0.749, 4.089, 11.916], [2.532, 6.356, 11.435], [1.659, 4.834, 9.302], [6.353, 4.644, 8.27], [8.553, 8.902, 7.515], [1.354, 2.661, 12.354], [1.719, 0.686, 8.615], [8.141, 1.084, 12.047], [8.458, 6.264, 11.963], [9.121, 10.382, 11.505], [4.691, 0.679, 10.254], [0.129, 0.313, 11.939], [2.967, 1.622, 6.045], [2.766, 3.223, 5.734], [8.082, 9.222, 9.013], [2.188, 3.916, 8.103], [7.946, 7.827, 9.831], [1.407, 1.249, 11.521], [8.873, 7.211, 5.486], [7.969, 4.474, 8.48], [9.904, 9.843, 5.474], [2.728, 4.519, 6.688], [9.722, 4.121, 12.41], [0.227, 0.651, 6.015], [0.451, 7.987, 6.856], [4.494, 1.259, 5.552], [7.249, 3.706, 12.021], [9.092, 10.174, 9.889], [8.481, 4.563, 9.982], [2.792, 8.328, 9.468], [1.354, 1.556, 9.923], [6.279, 7.463, 11.791], [8.563, 2.838, 6.092], [2.79, 0.582, 11.94], [8.208, 5.837, 6.063], [6.915, 1.994, 9.998], [2.876, 1.287, 7.64], [8.791, 3.268, 15.913], [8.455, 3.114, 7.706], [5.592, 3.574, 5.958], [1.562, 5.439, 12.36], [9.53, 8.482, 6.302], [0.432, 0.506, 7.631], [6.58, 5.996, 6.015], [1.726, 0.815, 5.353], [1.891, 7.659, 10.689], [4.114, 5.325, 6.949], [0.811, 6.047, 8.642], [7.326, 1.817, 5.677], [7.84, 7.657, 11.44], [10.669, -0.096, 19.557], [4.425, 0.587, 12.02], [4.829, 8.092, 11.574], [1.43, 6.865, 7.39], [6.981, 2.163, 11.599], [1.761, 5.754, 6.239], [8.449, 4.698, 11.587], [0.67, 4.089, 10.303], [8.563, 4.352, 5.407], [3.805, 6.956, 12.3], [5.712, 1.647, 7.791], [4.311, 8.191, 10.037], [5.797, 2.002, 6.22], [7.065, 2.227, 14.249], [2.737, 7.598, 8.02], [9.898, 2.016, 5.711], [8.801, 2.438, 22.857], [10.274, 9.437, 24.241], [5.089, 9.4, 17.195], [10.276, 2.437, 24.241], [2.437, 7.687, 23.138], [7.573, 4.232, 20.956], [1.07, 4.185, 24.609], [3.55, 5.937, 22.854], [2.202, 7.9, 17.29], [6.271, 5.939, 22.66], [9.129, 0.688, 24.67], [3.878, 4.187, 24.668], [8.799, 5.94, 22.857], [6.036, 3.755, 16.26], [6.377, 2.662, 20.508], [3.998, -0.393, 15.508], [1.07, 7.688, 24.612], [9.672, 6.968, 16.171], [6.27, 9.437, 22.66], [6.985, 9.167, 20.204], [2.009, 2.531, 18.534], [1.582, 6.062, 20.358], [1.024, 2.436, 22.653], [6.318, 0.686, 24.616], [3.552, 2.437, 22.853], [9.13, 7.689, 24.67], [5.024, 2.436, 24.244], [2.54, 7.767, 21.063], [7.687, 0.688, 23.145], [3.877, 0.688, 24.667], [1.069, 5.297, 18.339], [6.238, 5.615, 19.161], [7.689, 4.188, 23.143], [3.388, 3.292, 14.949], [5.083, 5.885, 20.659], [3.761, 9.504, 20.681], [1.021, 9.436, 22.654], [4.756, 3.926, 20.906], [1.022, 5.938, 22.655], [9.13, 4.19, 24.669], [4.124, 6.398, 14.739], [7.685, 7.688, 23.147], [2.439, 4.185, 23.138], [2.895, 0.807, 21.009], [4.047, 7.708, 18.051], [3.124, 2.628, 20.2], [7.787, 0.648, 20.989], [5.021, 9.436, 24.244], [3.514, 6.141, 19.371], [10.184, 6.461, 20.207], [2.159, 4.25, 20.97], [5.909, 0.802, 17.978], [2.438, 0.687, 23.137], [10.275, 5.938, 24.241], [9.072, -0.216, 14.807], [6.319, 4.186, 24.614], [5.228, 4.891, 13.947], [5.022, 5.936, 24.244], [6.273, 2.436, 22.659], [9.102, 0.98, 19.399], [7.301, 2.135, 18.817], [7.564, 7.467, 21.089], [3.877, 7.687, 24.666], [5.167, 8.02, 20.019], [1.069, 0.688, 24.609], [5.462, -0.005, 19.972], [4.778, 2.225, 19.133], [0.871, 3.608, 16.235], [8.353, 5.962, 19.891], [3.549, 9.437, 22.854], [8.798, 9.438, 22.857], [6.317, 7.687, 24.619], [7.899, 7.6, 18.6], [1.083, 6.356, 16.477], [7.256, 0.6, 16.389], [4.718, 6.378, 16.688], [2.193, 0.255, 16.248], [6.731, 5.433, 17.124], [4.658, 1.437, 16.464], [8.576, 8.953, 12.117], [8.645, 4.962, 18.091], [9.876, 2.945, 19.647], [9.819, 1.539, 17.451], [2.647, 2.302, 16.592], [8.391, 8.451, 16.689], [1.318, 9.842, 17.968], [9.952, 9.322, 17.169], [3.104, 9.481, 18.904], [5.481, 1.907, 12.21], [4.933, 9.545, 12.207], [10.374, 3.58, 17.896], [2.31, 5.958, 14.969], [7.729, -0.422, 18.584], [5.26, 2.916, 14.583], [4.111, 8.367, 14.685], [8.783, 1.51, 15.39], [4.346, 0.753, 13.904], [7.082, 7.283, 15.968]]}, "run_times": ["melt and quench of 2 cells with the learned potential PET-MAD, 64 runs (170 atoms): 2,720 to 5,560 s each on 4 vCPUs (AMD EPYC, Intel Xeon).", "r²SCAN relaxation, 128 runs (170 atoms): 458 to 3,159 s each on 16 vCPUs (AMD EPYC, Intel Xeon).", "HSE06 single point, 4 runs (170 atoms): 828 to 1,350 s each on 16 vCPUs (AMD EPYC, Intel Xeon)."]}